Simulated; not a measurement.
{"pair": "Cu–Rh", "atomic_numbers": [29, 45], "series": ["Short-range repulsion between Cu and another atom", "Short-range repulsion between Rh and another atom"], "about": "The energy of two neutral atoms as they're pushed together, over that of the separate atoms in the same method. It sets how an ion scatters and slows in plasma etching, sputtering and implantation. Each value is that of the lowest electronic state found with the nuclei at rest. A real collision can be too fast to stay in that state, and can eject electrons, and in a solid the neighbours change the last few eV.", "method": "All-electron calculations in PySCF, spin-unrestricted, with scalar relativity (spin-free X2C), Gaussian nuclei, density fitting and no spin–orbit coupling. The basis is Dyall's uncontracted all-electron triple-zeta one, to which we added even-tempered diffuse functions, and d and f functions in its gaps. It has no counterpoise correction. Of the functionals, r²SCAN is the main one, and only ωB97M-V has a term for dispersion.", "search": "At each distance r²SCAN searched the spins and the numbers of filled σ, π, δ and φ orbitals, in the like double-zeta basis, with real orbitals and the symmetry C2v. It moved one electron at a time, tried the neighbouring distances' configurations and orbitals, and tried opposite spins on the two atoms. The other methods ranked up to twelve of its configurations within 2 eV of its lowest, in that basis. Its own lowest few and each of theirs were then run in the triple-zeta basis, where each method gives its lowest. They all start from r²SCAN's orbitals, so they can miss a state that it puts higher or lacks, as where Hartree–Fock would part the two spins further, or slide into another of the same symmetry. No solution's stability was tested, so one may be a saddle point, and too high. For each free atom, up to eight within 2 eV were run in every method. A d-block atom was also run from every high-spin filling of its s and d orbitals, and of their hybrids. Under about 100 eV, Hartree–Fock then made a like search of its own for the pair, and gives the lower of its two results. MP2 and CCSD(T) weren't run on that search's states.", "correlated_methods": "CCSD(T) is unrestricted MP2 in the triple-zeta basis, plus the difference between CCSD(T) and MP2 in the double-zeta one, without its highest empty orbitals. For the pair it's the lowest over the configurations that are lowest in r²SCAN, ωB97M-V or MP2. A run with an amplitude over 0.6 has broken down, and isn't counted, for the pair or for an atom. CCSD(T) also needs the same Hartree–Fock determinant in both bases. So under 100 eV it isn't given where a jump in the difference between their MP2 correlation energies suggests otherwise, as at about 0.2% of points. MP2 and CCSD(T) correlate the outer 36 of the 74 electrons, and are given only at distances where a gap still lies between those and the rest. In MP2 tests of four heavy pairs that freeze shallow shells, that raised the repulsion by up to 4% at 20 to 110 eV, and by up to 16% at a few eV.", "formulas": "ZBL, Kr–C and Molière aren't calculations of this pair. They're the general screened Coulomb formulas that simulators of sputtering and implantation use, with the last two on Firsov's screening length, as in SDTrimSP's manual (Mutzke et al., report IPP 2019-02).", "numerical_checks": "A sample of 89 pairs was searched again, about twice as widely. Atoms with open d shells are the hardest to search, and there is one such atom in 39 of those pairs, and two in 14. Of the sample's 1845 distances, the second search was over 0.05 eV lower at 5 (at worst by 0.08 eV, for Mg–La at 2.2 Å, or 4% of its energy of 2.11 eV), and the first at 4 (at worst by 0.12 eV, for Br–Zr at 2 Å, or 7.1% of its energy of -1.67 eV). At 24 test geometries of 12 pairs, a much finer grid, exact integrals on the same density, and dropping fewer nearly dependent functions each moved r²SCAN's repulsion by at most 0.004 eV, and at most 0.7%.", "lab_check": "This sort of pair hasn't been checked against measurements, which we have only for pairs of noble gases. Pairs of noble gases missed our check against 26 curves of 14 pairs, which were fitted to the scattering of fast beams between 1954 and 1974, and mostly come from one review (Leonas, Sov. Phys. Usp. 15, 266 (1973)). At the middles of those curves, from 0.4 to 78 eV, r²SCAN's closest approach is off by a mean 5.4% (the mark was 5%, the signed mean is +3.7% and the worst 13%), CCSD(T)'s by 5.4% and the ZBL formula's by 9.7%. In its changes between pairs, of a mean 0.61 Å, r²SCAN is off by 21% (the mark was a third), with the right sign in 219 of the 222 over 0.1 Å.", "doubts": ["Some of these results are doubtful; see the notes after them."], "free_atoms_in_r²SCAN": {"Cu": {"spin": 1, "highest_filled_level_eV": -4.91}, "Rh": {"spin": 3, "highest_filled_level_eV": -4.94, "spin_in_other_methods": {"LDA": 1, "MP2": 1}}}, "energies_eV": [{"distance_Å": 0.3, "r²SCAN": 8265.8, "LDA": 8246.8, "PBE0": 8261.2, "ωB97M-V": 8265.5, "Hartree–Fock": 8270.2, "MP2": 8270.8, "CCSD(T)": 8269.7, "ZBL": 8405.4, "Kr–C": 8177.5, "Molière": 8569.2}, {"distance_Å": 0.35, "r²SCAN": 5551.8, "LDA": 5536.4, "PBE0": 5548.6, "ωB97M-V": 5551.8, "Hartree–Fock": 5556.2, "MP2": 5556.3, "CCSD(T)": 5555.1, "ZBL": 5659.8, "Kr–C": 5516.7, "Molière": 6032.1}, {"distance_Å": 0.4, "r²SCAN": 3844.0, "LDA": 3830.9, "PBE0": 3841.2, "ωB97M-V": 3844.1, "Hartree–Fock": 3846.8, "MP2": 3848.0, "CCSD(T)": 3846.4, "ZBL": 3942.7, "Kr–C": 3840.6, "Molière": 4381.7}, {"distance_Å": 0.45, "r²SCAN": 2754.8, "LDA": 2743.9, "PBE0": 2752.9, "ωB97M-V": 2755.4, "Hartree–Fock": 2758.4, "MP2": 2758.5, "CCSD(T)": 2757.3, "ZBL": 2822.4, "Kr–C": 2742.3, "Molière": 3255.4}, {"distance_Å": 0.5, "r²SCAN": 2019.6, "LDA": 2010.8, "PBE0": 2018.7, "ωB97M-V": 2020.8, "Hartree–Fock": 2024.4, "MP2": 2023.5, "CCSD(T)": 2022.9, "ZBL": 2065.8, "Kr–C": 1999.7, "Molière": 2459.1}, {"distance_Å": 0.6, "r²SCAN": 1052.5, "LDA": 1046.8, "PBE0": 1051.7, "ωB97M-V": 1053.1, "Hartree–Fock": 1053.6, "MP2": 1054.1, "CCSD(T)": 1053.1, "ZBL": 1165.9, "Kr–C": 1118.5, "Molière": 1453.2}, {"distance_Å": 0.7, "r²SCAN": 576.1, "LDA": 572.1, "PBE0": 575.8, "ωB97M-V": 576.8, "Hartree–Fock": 577.0, "MP2": 577.1, "CCSD(T)": 576.4, "ZBL": 693.4, "Kr–C": 659.3, "Molière": 886.9}, {"distance_Å": 0.8, "r²SCAN": 335.2, "LDA": 332.0, "PBE0": 335.2, "ωB97M-V": 335.9, "Hartree–Fock": 336.8, "MP2": 335.8, "CCSD(T)": 335.5, "ZBL": 428.7, "Kr–C": 404.0, "Molière": 553.4}, {"distance_Å": 0.9, "r²SCAN": 203.4, "LDA": 200.6, "PBE0": 203.7, "ωB97M-V": 204.2, "Hartree–Fock": 206.5, "MP2": 203.6, "CCSD(T)": 204.0, "ZBL": 273.2, "Kr–C": 254.9, "Molière": 350.9}, {"distance_Å": 1.0, "r²SCAN": 125.5, "LDA": 122.8, "PBE0": 126.0, "ωB97M-V": 126.3, "Hartree–Fock": 130.0, "MP2": 125.1, "CCSD(T)": 126.1, "ZBL": 178.5, "Kr–C": 164.4, "Molière": 225.4}, {"distance_Å": 1.1, "r²SCAN": 77.38, "LDA": 74.89, "PBE0": 78.01, "ωB97M-V": 78.23, "Hartree–Fock": 82.13, "MP2": 76.79, "CCSD(T)": 77.98, "ZBL": 119.2, "Kr–C": 107.8, "Molière": 146.2}, {"distance_Å": 1.2, "r²SCAN": 47.41, "LDA": 45.13, "PBE0": 48.13, "ωB97M-V": 48.25, "Hartree–Fock": 52.58, "MP2": 46.85, "CCSD(T)": 48.01, "ZBL": 81.08, "Kr–C": 71.6, "Molière": 95.64}, {"distance_Å": 1.3, "r²SCAN": 28.78, "LDA": 26.69, "PBE0": 29.55, "ωB97M-V": 29.6, "Hartree–Fock": 34.13, "MP2": 28.22, "CCSD(T)": 29.36, "ZBL": 56.12, "Kr–C": 48.04, "Molière": 63.0}, {"distance_Å": 1.4, "r²SCAN": 17.18, "LDA": 15.23, "PBE0": 17.98, "ωB97M-V": 17.97, "Hartree–Fock": 22.61, "MP2": 16.59, "CCSD(T)": 17.73, "ZBL": 39.46, "Kr–C": 32.49, "Molière": 41.75}, {"distance_Å": 1.5, "r²SCAN": 9.935, "LDA": 8.098, "PBE0": 10.74, "ωB97M-V": 10.67, "Hartree–Fock": 15.17, "MP2": 9.356, "CCSD(T)": 10.43, "ZBL": 28.15, "Kr–C": 22.12, "Molière": 27.81}, {"distance_Å": 1.6, "r²SCAN": 5.397, "LDA": 3.642, "PBE0": 6.175, "ωB97M-V": 6.051, "Hartree–Fock": 10.06, "MP2": 4.91, "CCSD(T)": 5.837, "ZBL": 20.35, "Kr–C": 15.14, "Molière": 18.6}, {"distance_Å": 1.8, "r²SCAN": 0.334, "LDA": -0.921, "PBE0": 1.069, "ωB97M-V": 1.08, "Hartree–Fock": 4.193, "MP2": 0.918, "CCSD(T)": 0.985, "ZBL": 11.01, "Kr–C": 7.187, "Molière": 8.422}, {"distance_Å": 2.0, "r²SCAN": -1.643, "LDA": -2.622, "PBE0": -1.043, "ωB97M-V": -1.098, "Hartree–Fock": 1.56, "MP2": -1.109, "CCSD(T)": -1.11, "ZBL": 6.2, "Kr–C": 3.458, "Molière": 3.86}, {"distance_Å": 2.2, "r²SCAN": -2.213, "LDA": -3.066, "PBE0": -1.751, "ωB97M-V": -1.866, "Hartree–Fock": 0.402, "MP2": -1.802, "CCSD(T)": -1.814, "ZBL": 3.601, "Kr–C": 1.682, "Molière": 1.787}], "closest_approach": {"about": "The turning point of a head-on collision with that energy in the centre-of-mass frame, by interpolating each method's energies.", "values": [{"energy_eV": 1, "distance_Å": {"r²SCAN": 1.76, "LDA": 1.692, "PBE0": 1.804, "ωB97M-V": 1.805, "Hartree–Fock": 2.073, "MP2": 1.794, "CCSD(T)": 1.799, "ZBL": 2.707, "Kr–C": 2.346, "Molière": 2.352}, "formulas'_errors_in_%_of_r²SCAN's_distance": {"ZBL": 53.8, "Kr–C": 33.3, "Molière": 33.7}, "of_the_methods_but_Hartree–Fock": {"spread_in_%_of_r²SCAN's_distance": 6.4, "against_ZBL": "all stop the atoms closer together"}}, {"energy_eV": 3, "distance_Å": {"r²SCAN": 1.673, "LDA": 1.619, "PBE0": 1.703, "ωB97M-V": 1.702, "Hartree–Fock": 1.872, "MP2": 1.675, "CCSD(T)": 1.695, "ZBL": 2.269, "Kr–C": 2.039, "Molière": 2.065}, "formulas'_errors_in_%_of_r²SCAN's_distance": {"ZBL": 35.6, "Kr–C": 21.9, "Molière": 23.4}, "of_the_methods_but_Hartree–Fock": {"spread_in_%_of_r²SCAN's_distance": 5.0, "against_ZBL": "all stop the atoms closer together"}}, {"energy_eV": 10, "distance_Å": {"r²SCAN": 1.499, "LDA": 1.468, "PBE0": 1.513, "ωB97M-V": 1.512, "Hartree–Fock": 1.601, "MP2": 1.489, "CCSD(T)": 1.508, "ZBL": 1.833, "Kr–C": 1.711, "Molière": 1.756}, "formulas'_errors_in_%_of_r²SCAN's_distance": {"ZBL": 22.3, "Kr–C": 14.1, "Molière": 17.2}, "of_the_methods_but_Hartree–Fock": {"spread_in_%_of_r²SCAN's_distance": 3.0, "against_ZBL": "all stop the atoms closer together"}}, {"energy_eV": 30, "distance_Å": {"r²SCAN": 1.292, "LDA": 1.278, "PBE0": 1.297, "ωB97M-V": 1.297, "Hartree–Fock": 1.331, "MP2": 1.288, "CCSD(T)": 1.296, "ZBL": 1.481, "Kr–C": 1.421, "Molière": 1.481}, "formulas'_errors_in_%_of_r²SCAN's_distance": {"ZBL": 14.6, "Kr–C": 10.0, "Molière": 14.7}, "of_the_methods_but_Hartree–Fock": {"spread_in_%_of_r²SCAN's_distance": 1.5, "against_ZBL": "all stop the atoms closer together"}}, {"energy_eV": 100, "distance_Å": {"r²SCAN": 1.047, "LDA": 1.042, "PBE0": 1.048, "ωB97M-V": 1.049, "Hartree–Fock": 1.057, "MP2": 1.046, "CCSD(T)": 1.048, "ZBL": 1.145, "Kr–C": 1.118, "Molière": 1.189}, "formulas'_errors_in_%_of_r²SCAN's_distance": {"ZBL": 9.4, "Kr–C": 6.8, "Molière": 13.6}, "of_the_methods_but_Hartree–Fock": {"spread_in_%_of_r²SCAN's_distance": 0.7, "against_ZBL": "all stop the atoms closer together"}}, {"energy_eV": 300, "distance_Å": {"r²SCAN": 0.822, "LDA": 0.82, "PBE0": 0.822, "ωB97M-V": 0.822, "Hartree–Fock": 0.823, "MP2": 0.822, "CCSD(T)": 0.822, "ZBL": 0.879, "Kr–C": 0.864, "Molière": 0.935}, "formulas'_errors_in_%_of_r²SCAN's_distance": {"ZBL": 7.0, "Kr–C": 5.2, "Molière": 13.8}, "of_the_methods_but_Hartree–Fock": {"spread_in_%_of_r²SCAN's_distance": 0.3, "against_ZBL": "all stop the atoms closer together"}}, {"energy_eV": 1000, "distance_Å": {"r²SCAN": 0.608, "LDA": 0.607, "PBE0": 0.608, "ωB97M-V": 0.608, "Hartree–Fock": 0.608, "MP2": 0.608, "CCSD(T)": 0.608, "ZBL": 0.629, "Kr–C": 0.62, "Molière": 0.675}, "formulas'_errors_in_%_of_r²SCAN's_distance": {"ZBL": 3.4, "Kr–C": 2.0, "Molière": 11.0}, "of_the_methods_but_Hartree–Fock": {"spread_in_%_of_r²SCAN's_distance": 0.2, "against_ZBL": "all stop the atoms closer together"}}, {"energy_eV": 3000, "distance_Å": {"r²SCAN": 0.4368, "LDA": 0.4362, "PBE0": 0.4367, "ωB97M-V": 0.4368, "Hartree–Fock": 0.437, "MP2": 0.437, "CCSD(T)": 0.4369, "ZBL": 0.4406, "Kr–C": 0.4363, "Molière": 0.4643}, "formulas'_errors_in_%_of_r²SCAN's_distance": {"ZBL": 0.9, "Kr–C": -0.1, "Molière": 6.3}, "of_the_methods_but_Hartree–Fock": {"spread_in_%_of_r²SCAN's_distance": 0.2, "against_ZBL": "all stop the atoms closer together"}}]}, "momentum_transfer_cross_section": {"about": "The classical scattering integral of 1 − cos θ over the impact area, at that energy in the centre-of-mass frame, by our own quadrature. A calculated curve counts only where it's positive, so the pair's attraction is left out. The nuclear stopping is the energy that the moving atom loses to one at rest, integrated over the impact area, and so is that area times half its loss in a head-on collision. It's for the elements' mean masses, and leaves out electronic stopping.", "values": [{"energy_eV": 100, "area_Å²": {"r²SCAN": 3.96, "LDA": 3.91, "PBE0": 3.97, "ωB97M-V": 3.97, "Hartree–Fock": 4.05, "MP2": 3.94, "CCSD(T)": 3.96, "ZBL": 4.81, "Kr–C": 4.55, "Molière": 5.08}, "formulas'_errors_in_%_of_r²SCAN's_area": {"ZBL": 21.6, "Kr–C": 15.1, "Molière": 28.4}, "nuclear_stopping": {"Cu on Rh": {"energy_in_the_laboratory_eV": 162, "eV_Å²": {"r²SCAN": 302.0, "ZBL": 367.0}}, "Rh on Cu": {"energy_in_the_laboratory_eV": 262, "eV_Å²": {"r²SCAN": 489.0, "ZBL": 595.0}}}}, {"energy_eV": 300, "area_Å²": {"r²SCAN": 2.52, "LDA": 2.51, "PBE0": 2.52, "ωB97M-V": 2.53, "Hartree–Fock": 2.53, "MP2": 2.52, "CCSD(T)": 2.52, "ZBL": 2.91, "Kr–C": 2.8, "Molière": 3.25}, "formulas'_errors_in_%_of_r²SCAN's_area": {"ZBL": 15.2, "Kr–C": 11.2, "Molière": 28.6}, "nuclear_stopping": {"Cu on Rh": {"energy_in_the_laboratory_eV": 485, "eV_Å²": {"r²SCAN": 578.0, "ZBL": 666.0}}, "Rh on Cu": {"energy_in_the_laboratory_eV": 786, "eV_Å²": {"r²SCAN": 936.0, "ZBL": 1080.0}}}}, {"energy_eV": 1000, "area_Å²": {"r²SCAN": 1.41, "LDA": 1.4, "PBE0": 1.41, "ωB97M-V": 1.41, "Hartree–Fock": 1.4, "MP2": 1.41, "CCSD(T)": 1.41, "ZBL": 1.55, "Kr–C": 1.5, "Molière": 1.78}, "formulas'_errors_in_%_of_r²SCAN's_area": {"ZBL": 9.9, "Kr–C": 6.9, "Molière": 26.8}, "nuclear_stopping": {"Cu on Rh": {"energy_in_the_laboratory_eV": 1618, "eV_Å²": {"r²SCAN": 1070.0, "ZBL": 1180.0}}, "Rh on Cu": {"energy_in_the_laboratory_eV": 2619, "eV_Å²": {"r²SCAN": 1740.0, "ZBL": 1910.0}}}}, {"energy_eV": 3000, "area_Å²": {"r²SCAN": 0.773, "LDA": 0.771, "PBE0": 0.772, "ωB97M-V": 0.773, "Hartree–Fock": 0.772, "MP2": 0.774, "CCSD(T)": 0.773, "ZBL": 0.793, "Kr–C": 0.776, "Molière": 0.904}, "formulas'_errors_in_%_of_r²SCAN's_area": {"ZBL": 2.7, "Kr–C": 0.5, "Molière": 17.1}, "nuclear_stopping": {"Cu on Rh": {"energy_in_the_laboratory_eV": 4853, "eV_Å²": {"r²SCAN": 1770.0, "ZBL": 1820.0}}, "Rh on Cu": {"energy_in_the_laboratory_eV": 7858, "eV_Å²": {"r²SCAN": 2870.0, "ZBL": 2940.0}}}}]}, "electronic_states": {"about": "In r²SCAN. The screening is the energy as a share of the bare nuclei's repulsion. The spin is the excess of electrons with one spin over those with the other, or 2S. Where S² is well over S(S + 1), the determinant mixes several spin states, and its spin needn't be the true ground state's. Other methods' spins are given where their lowest configuration's differs. A dipole is positive if the second atom's end is. The next configuration's energy is over the lowest's, and is given only where one that was run lies within 1 eV. It has to differ in its numbers of σ, π, δ or φ electrons, or of doubly filled orbitals.", "values": [{"distance_Å": 0.3, "screening": 0.132, "electrons": "30 σ, 32 π, 12 δ", "spin": 0, "S²": 0.0, "highest_filled_level_eV": -4.86, "dipole_D": -0.69, "next_configuration_eV": 0.45, "starts_tried": 5}, {"distance_Å": 0.35, "screening": 0.103, "electrons": "30 σ, 32 π, 12 δ", "spin": 0, "S²": 0.0, "highest_filled_level_eV": -5.16, "dipole_D": 0.35, "starts_tried": 7}, {"distance_Å": 0.4, "screening": 0.0818, "electrons": "30 σ, 32 π, 12 δ", "spin": 0, "S²": 0.0, "highest_filled_level_eV": -5.19, "dipole_D": 0.9, "spin_in_other_methods": {"Hartree–Fock": 2}, "next_configuration_eV": 0.19, "starts_tried": 8}, {"distance_Å": 0.45, "screening": 0.066, "electrons": "30 σ, 32 π, 12 δ", "spin": 0, "S²": 0.0, "highest_filled_level_eV": -4.91, "dipole_D": 1.66, "spin_in_other_methods": {"Hartree–Fock": 2}, "next_configuration_eV": 0.5, "starts_tried": 9}, {"distance_Å": 0.5, "screening": 0.0537, "electrons": "30 σ, 32 π, 12 δ", "spin": 0, "S²": 0.87, "highest_filled_level_eV": -4.28, "dipole_D": 1.21, "spin_in_other_methods": {"Hartree–Fock": 2, "MP2": 2}, "starts_tried": 15}, {"distance_Å": 0.6, "screening": 0.0336, "electrons": "30 σ, 32 π, 12 δ", "spin": 0, "S²": 0.0, "highest_filled_level_eV": -4.66, "dipole_D": 3.89, "spin_in_other_methods": {"Hartree–Fock": 2}, "next_configuration_eV": 0.66, "starts_tried": 12}, {"distance_Å": 0.7, "screening": 0.0215, "electrons": "30 σ, 32 π, 12 δ", "spin": 0, "S²": 0.0, "highest_filled_level_eV": -4.67, "dipole_D": 4.11, "spin_in_other_methods": {"Hartree–Fock": 2}, "next_configuration_eV": 0.62, "starts_tried": 11}, {"distance_Å": 0.8, "screening": 0.0143, "electrons": "30 σ, 32 π, 12 δ", "spin": 0, "S²": 0.0, "highest_filled_level_eV": -4.73, "dipole_D": 4.15, "spin_in_other_methods": {"Hartree–Fock": 2}, "next_configuration_eV": 0.59, "starts_tried": 11}, {"distance_Å": 0.9, "screening": 0.00974, "electrons": "30 σ, 32 π, 12 δ", "spin": 0, "S²": 0.0, "highest_filled_level_eV": -4.7, "dipole_D": 3.96, "spin_in_other_methods": {"Hartree–Fock": 2}, "next_configuration_eV": 0.68, "starts_tried": 11}, {"distance_Å": 1.0, "screening": 0.00668, "electrons": "30 σ, 32 π, 12 δ", "spin": 0, "S²": 0.0, "highest_filled_level_eV": -4.62, "dipole_D": 3.6, "spin_in_other_methods": {"Hartree–Fock": 2}, "next_configuration_eV": 0.86, "starts_tried": 11}, {"distance_Å": 1.1, "screening": 0.00453, "electrons": "30 σ, 32 π, 12 δ", "spin": 0, "S²": 0.0, "highest_filled_level_eV": -4.53, "dipole_D": 3.14, "starts_tried": 11}, {"distance_Å": 1.2, "screening": 0.00303, "electrons": "30 σ, 32 π, 12 δ", "spin": 0, "S²": 0.0, "highest_filled_level_eV": -4.49, "dipole_D": 2.7, "starts_tried": 14}, {"distance_Å": 1.3, "screening": 0.00199, "electrons": "30 σ, 32 π, 12 δ", "spin": 0, "S²": 0.0, "highest_filled_level_eV": -4.52, "dipole_D": 2.31, "starts_tried": 15}, {"distance_Å": 1.4, "screening": 0.00128, "electrons": "30 σ, 32 π, 12 δ", "spin": 0, "S²": 0.0, "highest_filled_level_eV": -4.57, "dipole_D": 1.96, "next_configuration_eV": 0.7, "starts_tried": 15}, {"distance_Å": 1.5, "screening": 0.000793, "electrons": "30 σ, 32 π, 12 δ", "spin": 0, "S²": 0.0, "highest_filled_level_eV": -4.62, "dipole_D": 1.64, "spin_in_other_methods": {"Hartree–Fock": 2}, "next_configuration_eV": 0.32, "starts_tried": 17}, {"distance_Å": 1.6, "screening": 0.00046, "electrons": "30 σ, 32 π, 12 δ", "spin": 0, "S²": 0.0, "highest_filled_level_eV": -4.64, "dipole_D": 1.35, "spin_in_other_methods": {"PBE0": 2, "Hartree–Fock": 2}, "next_configuration_eV": 0.04, "starts_tried": 19}, {"distance_Å": 1.8, "screening": 3.2e-05, "electrons": "31 σ, 32 π, 11 δ", "spin": 2, "S²": 2.02, "highest_filled_level_eV": -4.53, "dipole_D": 0.83, "next_configuration_eV": 0.13, "starts_tried": 20}, {"distance_Å": 2.0, "screening": -0.000175, "electrons": "31 σ, 32 π, 11 δ", "spin": 2, "S²": 2.02, "highest_filled_level_eV": -4.59, "dipole_D": 0.69, "next_configuration_eV": 0.19, "starts_tried": 21}, {"distance_Å": 2.2, "screening": -0.000259, "electrons": "31 σ, 32 π, 11 δ", "spin": 2, "S²": 2.03, "highest_filled_level_eV": -4.65, "dipole_D": 0.64, "next_configuration_eV": 0.17, "starts_tried": 22}]}, "convergence_with_the_basis": [{"distance_Å": 0.45, "r²SCAN_eV": {"double_zeta": 2801.4, "triple_zeta": 2754.8, "quadruple_zeta": 2748.9}, "triple_over_quadruple_in_%": 0.2}, {"distance_Å": 0.8, "r²SCAN_eV": {"double_zeta": 340.0, "triple_zeta": 335.2, "quadruple_zeta": 334.4}, "triple_over_quadruple_in_%": 0.2}, {"distance_Å": 1.3, "r²SCAN_eV": {"double_zeta": 29.36, "triple_zeta": 28.78, "quadruple_zeta": 28.69}, "triple_over_quadruple_in_%": 0.3}, {"distance_Å": 1.6, "r²SCAN_eV": {"double_zeta": 5.574, "triple_zeta": 5.397, "quadruple_zeta": 5.387}, "triple_over_quadruple_in_%": 0.2}], "against_VASP": {"about": "How close VASP's PAW files can come. These are other runs than those above: r²SCAN without spin and with Fermi smearing of 0.3 eV, for the pair and its atoms, so that both codes treat spin and occupations alike. The values are free energies. VASP had its PBE-made files, a cubic box of 11 Å and the stated cutoff. Its error is against PySCF with all electrons, and includes those of its frozen cores, its overlapping spheres, its cutoff and its box, and that of PySCF's basis. The box's reached 3.5% in tests with Cs, at 3 eV. VASP's error is given as a percentage only where the all-electron repulsion is over 3 eV. A null is a run that didn't converge or finish, as VASP's may not where its spheres overlap far.", "values": [{"distance_Å": 1.0, "all_electrons_eV": 125.2, "VASP_eV": {"Cu and Rh at 400 eV": 24.53, "Cu_pv and Rh_pv at 400 eV": 107.3, "Cu_sv_GW and Rh_sv_GW at 900 eV": 150.9}, "error_in_%": {"Cu and Rh at 400 eV": -80.4, "Cu_pv and Rh_pv at 400 eV": -14.3, "Cu_sv_GW and Rh_sv_GW at 900 eV": 20.6}}, {"distance_Å": 1.1, "all_electrons_eV": 77.08, "VASP_eV": {"Cu and Rh at 400 eV": 13.91, "Cu_pv and Rh_pv at 400 eV": 62.43, "Cu_sv_GW and Rh_sv_GW at 900 eV": 86.55}, "error_in_%": {"Cu and Rh at 400 eV": -82.0, "Cu_pv and Rh_pv at 400 eV": -19.0, "Cu_sv_GW and Rh_sv_GW at 900 eV": 12.3}}, {"distance_Å": 1.2, "all_electrons_eV": 47.14, "VASP_eV": {"Cu and Rh at 400 eV": 10.3, "Cu_pv and Rh_pv at 400 eV": 38.95, "Cu_sv_GW and Rh_sv_GW at 900 eV": 50.65}, "error_in_%": {"Cu and Rh at 400 eV": -78.1, "Cu_pv and Rh_pv at 400 eV": -17.4, "Cu_sv_GW and Rh_sv_GW at 900 eV": 7.4}}, {"distance_Å": 1.3, "all_electrons_eV": 28.51, "VASP_eV": {"Cu and Rh at 400 eV": 8.805, "Cu_pv and Rh_pv at 400 eV": 25.63, "Cu_sv_GW and Rh_sv_GW at 900 eV": 29.69}, "error_in_%": {"Cu and Rh at 400 eV": -69.1, "Cu_pv and Rh_pv at 400 eV": -10.1, "Cu_sv_GW and Rh_sv_GW at 900 eV": 4.2}}, {"distance_Å": 1.4, "all_electrons_eV": 16.87, "VASP_eV": {"Cu and Rh at 400 eV": 7.381, "Cu_pv and Rh_pv at 400 eV": 16.83, "Cu_sv_GW and Rh_sv_GW at 900 eV": 17.22}, "error_in_%": {"Cu and Rh at 400 eV": -56.3, "Cu_pv and Rh_pv at 400 eV": -0.3, "Cu_sv_GW and Rh_sv_GW at 900 eV": 2.1}}, {"distance_Å": 1.5, "all_electrons_eV": 9.526, "VASP_eV": {"Cu and Rh at 400 eV": 5.542, "Cu_pv and Rh_pv at 400 eV": 10.36, "Cu_sv_GW and Rh_sv_GW at 900 eV": 9.637}, "error_in_%": {"Cu and Rh at 400 eV": -41.8, "Cu_pv and Rh_pv at 400 eV": 8.7, "Cu_sv_GW and Rh_sv_GW at 900 eV": 1.2}}, {"distance_Å": 1.6, "all_electrons_eV": 4.842, "VASP_eV": {"Cu and Rh at 400 eV": 3.426, "Cu_pv and Rh_pv at 400 eV": 5.54, "Cu_sv_GW and Rh_sv_GW at 900 eV": 4.887}, "error_in_%": {"Cu and Rh at 400 eV": -29.2, "Cu_pv and Rh_pv at 400 eV": 14.4, "Cu_sv_GW and Rh_sv_GW at 900 eV": 0.9}}, {"distance_Å": 1.8, "all_electrons_eV": -0.035, "VASP_eV": {"Cu and Rh at 400 eV": -0.148, "Cu_pv and Rh_pv at 400 eV": 0.11, "Cu_sv_GW and Rh_sv_GW at 900 eV": -0.032}}, {"distance_Å": 2.0, "all_electrons_eV": -1.855, "VASP_eV": {"Cu and Rh at 400 eV": -1.865, "Cu_pv and Rh_pv at 400 eV": -1.835, "Cu_sv_GW and Rh_sv_GW at 900 eV": -1.859}}, {"distance_Å": 2.2, "all_electrons_eV": -2.343, "VASP_eV": {"Cu and Rh at 400 eV": -2.345, "Cu_pv and Rh_pv at 400 eV": -2.34, "Cu_sv_GW and Rh_sv_GW at 900 eV": -2.345}}]}, "notes_on_the_results": {"doubts": ["At 0.5 Å a coupled-cluster amplitude is over 0.25, so one determinant describes the pair poorly, and MP2 and CCSD(T) are less sure there."]}, "run_times": ["a free atom's levels in PySCF, in r²SCAN and then Hartree–Fock, to choose its frozen core, 2 runs (1 atoms): 3 to 23 s each on 16 vCPUs (AMD EPYC).", "all-electron runs of a free atom in PySCF: a search of its configurations in r²SCAN, and then LDA, PBE0, ωB97M-V, Hartree–Fock, MP2 and CCSD(T), 2 runs (1 atoms): 32 to 159 s each on 16 vCPUs (AMD EPYC, Intel Xeon).", "all-electron runs of the pair at each distance in PySCF: a search of its configurations in r²SCAN, and then LDA, PBE0, ωB97M-V, Hartree–Fock, MP2 and CCSD(T) (2 atoms): 5,858 s on 32 vCPUs (AMD EPYC).", "a search of the pair's configurations, in all-electron Hartree–Fock in PySCF (2 atoms): 2,822 s on 16 vCPUs (AMD EPYC).", "all-electron runs of a free atom in PySCF, from each high-spin filling of its s and d orbitals: r²SCAN, LDA, PBE0, ωB97M-V, Hartree–Fock, MP2 and CCSD(T), 2 runs (1 atoms): 25 to 159 s each on 16 vCPUs (AMD EPYC, Intel Xeon).", "all-electron r²SCAN single points without spin in PySCF, of the pair and its atoms (2 atoms): 100 s on 16 vCPUs (AMD EPYC)."]}